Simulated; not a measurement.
{"formula": "W2Ru3Os3", "space_group": "Pm", "property": "Mössbauer parameters", "of": {"nucleus": "99Ru"}, "method": {"name": "r²SCAN", "program": "dft", "known_error": "In our tests its isomer shifts missed 11 measured ones by 0.06 mm/s on average, of a range of 1.9."}, "notes": ["The parameters are for atoms at rest. Velocities are for the γ ray of 89.4 keV. The coupling is eQVzz, for the excited level's tabulated quadrupole moment Q of +231 mb (Stone, IAEA, INDC(NDS)-0833, 2021). A site's number counts its element's sites in the structure's order.", "The isomer shift is against Ru metal, from the density at the nucleus by a straight line that is fitted to the measured shifts of 11 sites. Four of those are complex ions, which we calculated in salts of our own choice. We haven't compared this nucleus's calculated couplings with measured ones.", "Spin–orbit coupling is left out, which can move the gradients at and beside W and Os. In our tests it moved some heavy elements' by next to nothing, and Bi's in Bi₂Se₃ by over half."], "values": {"sites": {"Ru1": {"isomer_shift_mm_per_s": 0.0, "quadrupole_coupling_mm_per_s": -0.22, "Vzz_1e21_V_per_m2": -2.88, "asymmetry": 0.42, "Vzz_axis": "along b"}, "Ru2": {"isomer_shift_mm_per_s": -0.01, "quadrupole_coupling_mm_per_s": -0.27, "Vzz_1e21_V_per_m2": -3.49, "asymmetry": 0.53, "Vzz_axis": "along b"}, "Ru3": {"isomer_shift_mm_per_s": -0.02, "quadrupole_coupling_mm_per_s": -0.17, "Vzz_1e21_V_per_m2": -2.16, "asymmetry": 0.65, "Vzz_axis": "along b"}}, "mean_isomer_shift_mm_per_s": -0.01}, "structure": {"cell": {"a": 5.482, "b": 4.365, "c": 5.493, "beta": 119.84}, "sites": [["W", "1a", 0, 0, 0], ["W", "1b", 0.3332, 0.5, 0.6684], ["Ru", "1a", 0.001, 0, 0.4972], ["Ru", "1a", 0.5044, 0, 1.0008], ["Ru", "1b", 0.8342, 0.5, 0.6676], ["Os", "1a", 0.5007, 0, 0.4996], ["Os", "1b", 0.3357, 0.5, 0.1723], ["Os", "1b", 0.8369, 0.5, 0.1716]], "relaxed_in": "r²SCAN", "starting_structure": "a guess, made by putting other elements into another crystal's structure, and relaxing or resizing it with learned potentials"}, "ground_state": {"method": "r²SCAN", "program": "dft", "energy_above_hull_meV_per_atom": 0, "magnetic_order": "none"}, "notes_on_the_results": {"notes": ["By Löwdin's projections, Ru1's d orbitals hold 7.24 electrons, and dxy + dx²−y² − (dxz + dyz)/2 − dz² is +0.02, with z along the axis of Vzz; Ru2's d orbitals hold 7.25 electrons, and dxy + dx²−y² − (dxz + dyz)/2 − dz² is +0.03, with z along the axis of Vzz; Ru3's d orbitals hold 7.26 electrons, and dxy + dx²−y² − (dxz + dyz)/2 − dz² is +0.02, with z along the axis of Vzz. These counts move charge from anions to cations, so they compare only between sites with like neighbours, and to about 0.03 electron. A positive imbalance makes Vzz more positive, but uneven p orbitals, which aren't counted, often outweigh it."]}, "run_times": {"this_property": ["r²SCAN single point with electric field gradients, 2 runs (8 atoms): 38 s (1,680 k-points) and 98 s (3,510 k-points) on 16 vCPUs (Intel Xeon).", "r²SCAN single point (8 atoms, 768 k-points): 30 s on 16 vCPUs (Intel Xeon).", "Together these used 44 vCPU-minutes."]}}